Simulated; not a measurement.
{"property": "binding of a point defect to a dislocation", "host": "AlAs", "host_structure": "zinc-blende", "dislocation": "perfect 60° dislocation", "burgers_vector": "1/2⟨110⟩, 4.02 Å long", "line": "⟨110⟩", "glide_plane": "{111}", "core": "Al core", "form": "glide set, with a 5/7 ring and a single period (rings as seen along the line)", "defect": "Se in place of As", "series": ["Substitutes for As, and its vacancy, at the perfect 60° dislocation (Al core) in AlAs, by defect", "Se in place of As at the dislocations of AlAs, by dislocation"], "definition": "The defect's energy in the perfect crystal less that at its best place found at the core, each over the same cell without it, so that a positive value means attraction. The defect is defined by the atoms added and removed, and may take any shape. The main value has the Fermi level at the middle of each method's own gap, and on each side the charge that HSE06 makes stable there, among those found. The cores' own bands keep their filling.", "cell": "A periodic cell of 576 atoms, 16.1 Å long along the line, has two straight dislocations of opposite sign. Each lies 20 Å from the nearest other, and the cell was strained to cancel its mean stress, except along the line. They were begun undissociated, and the cell is too small for widely split partials. The two cores are chemically unlike, and can carry opposite charges, which shifts each one's electrostatic potential. One dislocation takes the defect.", "method": "Plane-wave PAW DFT in our DFT code, at 0 K, with no vibrations or spin–orbit coupling. Every run has a cutoff of 330 eV (the middle of its fade, and below the program's default for many elements), with our DFT code's larger frozen core for As, and Gaussian smearing of 0.01 eV. r²SCAN relaxed the structures, at its own lattice. The values in HSE06 and a dielectric-dependent r²SCAN hybrid (12.1% exact exchange, which is 1/ε∞ in r²SCAN) are single points on those. Each supercell's energy follows our DFT code's search for lower electronic states, magnetic ones included. The reference is a perfect supercell of 576 atoms with the same length along the line. Forces are under 0.02 eV/Å, at the k-point (¼, ¼, ¼). Charged cells have Kumagai and Oba's correction, with r²SCAN's static permittivity (a mean of 10.3), and the two cells are aligned by the potential at the atoms farthest from the cores. A charge counts only where our own test finds its carriers bound to the defect, and not spread through the cell or along a core. A carrier that only a hybrid's own relaxation would trap is missed.", "search": "At the core the learned potential PET-MAD made 57 relaxations, from unlike sites and from random leaps. At each charge of the main search another learned potential relaxed 37 starts. DFT relaxed 26 structures: the lowest of those and some sites picked for their strain or bonding, and at other charges its own lowest and some with a bond opened. The perfect crystal was searched likewise, with 5 in DFT.", "known_errors": "This kind of calculation missed its small check against measurements. In Si, r²SCAN binds neutral O 44% and neutral B 90% more strongly than measured, and neutral Au 53% more weakly, though measurements average over sites. A weaker check of sites, mostly against images of nitride alloys, passed with 9 of 10: in eight cases in GaN, AlN and diamond (four from one experiment) r²SCAN puts the solute on the observed side of the core, as its size alone would, and in GaN it picks the dislocation that gathers more Al, but not the one that gathers more Mg. Binding energies in other hosts, and the charge levels, are unchecked. In 15 repeats, a cell with 1.8 times the atoms changed r²SCAN's binding by 0.025 eV (3%) on average, and by up to 0.08 eV (20%) for a charged dopant in GaAs. In 5, a longer line changed it by 0.016 eV (1%) on average. In 29 random cases, two searches from different seeds, one twice as wide and neither with exchanges of atoms, gave main values within 0.05 eV in 25. For a vacancy and an interstitial in SiC they differed by 0.6 and 0.7 eV (19 and 66%). In 6 cases the energy at some charge differed by over 0.1 eV, so the other charges and the levels are less sure. On 67 bindings in 14 semiconductors, r²SCAN in VASP differed by 0.024 eV (2%) on average, and at most by 0.18 eV (43%), for Cu in InP. That leaves out five in which VASP ended in another spin state, and those in which it gave no value. In 58 tests of r²SCAN, PBEsol and RPBE on small cells, these settings gave forces within 0.5% of those at 600 eV with the default cores.", "doubts": ["A charged defect's binding here includes the electrostatic potential of a charged line, which depends on the distance to the other core, and in a real crystal on its screening."], "charge": {"at_the_core": 1, "in_the_perfect_crystal": 1}, "binding_energy_eV": {"r²SCAN": 0.14, "HSE06": 0.14, "dielectric-dependent r²SCAN hybrid": 0.14}, "agreement": "All find attraction. They span 0.00 eV, or 0% of their mean size.", "by_charge": {"+1": {"r²SCAN at the core": "4 Al at 2.47–2.55 Å, 0.0 μB", "r²SCAN in the perfect crystal": "4 Al at 2.56 Å, 0.0 μB", "binding_eV": {"r²SCAN": 0.14, "HSE06": 0.14}}, "0": {"r²SCAN at the core": "4 Al at 2.47–2.51 Å, 1.0 μB", "r²SCAN in the perfect crystal": "leaves electrons in a band"}, "−1": {"r²SCAN at the core": "4 Al at 2.45–2.50 Å, 0.0 μB", "r²SCAN in the perfect crystal": "3 Al at 2.47 Å, 0.0 μB, and metastable, as freeing carriers to a band gains 0.50 eV"}, "−2": {"r²SCAN at the core": "4 Al at 2.46–2.50 Å, 1.0 μB, but not stable while the clean core is neutral, so the core itself may hold these carriers", "r²SCAN in the perfect crystal": "not calculated"}, "−3": {"r²SCAN at the core": "4 Al at 2.46–2.51 Å, 0.0 μB, but not stable while the clean core is neutral, so the core itself may hold these carriers", "r²SCAN in the perfect crystal": "not calculated"}}, "charge_levels": {"about": "Transitions between the charges that count, in eV above the perfect crystal's valence edge, so with no shallow, hydrogen-like ones. HSE06 has only the charges that r²SCAN makes stable, or nearly so, in or near its gap, at the core or in the crystal. The core's are given only within the window in which the clean core stays neutral, as judged by the clean array's bands and by opening or forming a bond to trap two carriers, with like trials of one.", "r²SCAN": {"crystal's_gap": 1.81, "in_the_perfect_crystal": "none found", "window": [0.4, 1.21], "at_the_core": {"+1/0": 0.85}, "binding_eV_with_the_Fermi_level_at_the_window's_ends": [0.14, 0.52]}, "HSE06": {"crystal's_gap": 2.09, "in_the_perfect_crystal": "none found", "window": [0.43, 1.48], "at_the_core": {"+1/0": 1.11, "0/−1": 1.37}, "binding_eV_with_the_Fermi_level_at_the_window's_ends": [0.14, 0.61]}}, "by_place": {"about": "r²SCAN's binding at each unlike place that it relaxed, with the charge +1 there and in the perfect crystal.", "columns": ["x from the core's middle (Å)", "y", "the clean site's volume (% over the crystal's)", "nearest atoms", "binding (eV)"], "rows": [[2.8, 3.2, -4.7, "4 Al at 2.47–2.55 Å", 0.14], [-9.7, 9.5, 0.0, "4 Al at 2.55–2.57 Å", -0.03, "between the dislocations"], [-0.5, 3.2, -5.9, "4 Al at 2.48–2.54 Å", -0.05], [-3.8, -3.6, 3.8, "4 Al at 2.56–2.70 Å", -0.16], [-0.2, -3.4, 15.1, "3 Al at 2.50–2.62 Å", -0.24], [-2.2, -0.3, 1.4, "4 Al at 2.43–2.70 Å", -0.26], [-0.5, 3.4, -5.9, "4 Al at 2.46–2.51 Å", -0.96]]}, "structures_in_r²SCAN": {"about": "Of the main states. Atoms are given in Å from the guest, with z along the line, and at the core y normal to {111}. The crystal's nearest neighbours are 2.46 Å apart. A Löwdin charge depends on its basis, and suits only a comparison of the two places.", "clean_core": {"period_ang": 4.02, "in_8.03_ang_of_line": {"rings_of_3_4_5_or_7_atoms": {"5": 2, "7": 6}, "atoms_without_their_four_usual_neighbours": {"Al bonded to 1 Al and 2 As": 2, "Al bonded to 1 Al and 3 As": 2}}, "shortest_and_longest_bonds_ang": {"Al–As": [2.38, 2.64], "Al–Al": [2.53, 2.53]}, "least_and_greatest_bond_angle_deg": [92, 141]}, "at_the_core": {"ang_from_the_core's_middle": 4.2, "side": "the extra half-plane's (compressed)", "clean_site's_Voronoi_volume_percent_over_the_crystal's": -4.7, "clean_site's_neighbours": {"Al": 4}, "electron's_potential_energy_at_the_clean_site_over_the_far_atoms'_eV": 0.13, "nearest_atoms": "4 Al at 2.47–2.55 Å", "ang_off_its_site": 0.02, "host_atoms_that_moved_over_0.3_bonds": 0, "Lowdin_charge_e": -0.13, "moment_added_to_the_cell_muB": 0.0, "charge_correction_eV": 0.08, "atoms": ["Se 0.00 0.00 0.00", "Al -1.06 0.90 -2.05", "Al 2.37 0.74 -0.12", "Al -0.60 -2.46 -0.20", "Al -1.07 0.90 2.13", "As -3.29 0.06 -1.85", "As 3.29 -0.23 1.87", "Al -2.99 -2.15 -0.96", "As 0.35 -3.42 1.79", "As -3.29 0.01 2.14", "As -1.03 3.28 -1.91", "As 2.37 3.14 -0.04", "As 3.29 -0.23 -2.15", "As 0.02 -0.03 -4.01", "As -1.04 3.28 2.08", "As 0.03 -0.03 4.03", "As 0.38 -3.45 -2.23", "Al 2.76 -2.66 1.73"]}, "in_the_perfect_crystal": {"nearest_atoms": "4 Al at 2.56 Å", "ang_off_its_site": 0.0, "host_atoms_that_moved_over_0.3_bonds": 0, "Lowdin_charge_e": -0.15, "moment_added_to_the_cell_muB": 0.0, "charge_correction_eV": 0.08, "atoms": ["Se 0.00 0.00 0.00", "Al 2.41 0.85 0.00", "Al -1.20 0.85 2.09", "Al -1.21 0.85 -2.09", "Al 0.00 -2.56 0.00", "As -1.15 3.29 -2.00", "As -3.48 -0.01 2.00", "As -1.15 3.29 2.00", "As -3.48 -0.01 -2.00", "As 3.47 -0.01 2.02", "As 3.47 -0.01 -2.02", "As 1.16 -3.27 -2.02", "As 2.31 3.29 0.00", "As -2.33 -3.27 0.00", "As 1.17 -3.27 2.02", "As 0.01 -0.01 -4.02", "As 0.01 -0.01 4.02"]}}, "run_times": ["r²SCAN relaxation of the host alone in the dipole's cell, with a search for lower electronic states, in our DFT code (576 atoms): 31 s on one H100.", "a search of a defect's sites and shapes, with the learned potential PET-MAD, 2 runs (576 atoms): 167 to 323 s each on 16 vCPUs (AMD EPYC, AMD EPYC 9755).", "r²SCAN relaxation of the defect in the dipole's cell, with a search for lower electronic states, in our DFT code, 26 runs (576 atoms): 33 to 82 s each on one H100.", "relaxations with a learned potential, and not DFT, 8 runs (576 atoms): 2 to 8 s each on one shared H100.", "r²SCAN relaxation of the host after the guest has left, in the dipole's cell, with a search for lower electronic states, in our DFT code, 6 runs (576 atoms): 34 to 39 s each on one H100.", "HSE06 single point of the defect in the dipole's cell, with a search for lower electronic states, in our DFT code, 6 runs (576 atoms): 55 to 69 s each on one H100.", "HSE06 single point of the host alone in the dipole's cell, with a search for lower electronic states, in our DFT code (576 atoms): 49 s on one H100.", "r²SCAN relaxation of carriers that the clean core traps, in the dipole's cell, with a search for lower electronic states, in our DFT code, 6 runs (576 atoms): 59 to 169 s each on one H100.", "HSE06 single point of carriers that the clean core traps, in the dipole's cell, with a search for lower electronic states, in our DFT code, 3 runs (576 atoms): 52 to 53 s each on one H100.", "dielectric-dependent r²SCAN hybrid single point of the defect in the dipole's cell, with a search for lower electronic states, in our DFT code (576 atoms): 76 s on one H100.", "dielectric-dependent r²SCAN hybrid single point of the host alone in the dipole's cell, with a search for lower electronic states, in our DFT code (576 atoms): 70 s on one H100.", "r²SCAN relaxation of the host alone in the perfect supercell, with a search for lower electronic states, in our DFT code (576 atoms): 24 s on one H100.", "r²SCAN relaxation of the defect in the perfect supercell, with a search for lower electronic states, in our DFT code, 5 runs (576 atoms): 31 to 80 s each on one H100.", "HSE06 single point of the defect in the perfect supercell, with a search for lower electronic states, in our DFT code, 2 runs (576 atoms): 56 to 58 s each on one H100.", "HSE06 single point of the host alone in the perfect supercell, with a search for lower electronic states, in our DFT code (576 atoms): 50 s on one H100.", "dielectric-dependent r²SCAN hybrid single point of the defect in the perfect supercell, with a search for lower electronic states, in our DFT code (576 atoms): 74 s on one H100.", "dielectric-dependent r²SCAN hybrid single point of the host alone in the perfect supercell, with a search for lower electronic states, in our DFT code (576 atoms): 72 s on one H100."]}